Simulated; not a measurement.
{"formula": "Ca3V2O8", "space_group": "R-3m", "property": "electronic permittivity and Born charges", "method": {"name": "HSE06 perturbation theory, with the ions held, on the structure from r²SCAN", "program": "dft", "known_error": "In our tests of HSE06 on 19 crystals without moments, the electronic permittivity was typically 2% from the measured one, and at worst 35% too low."}, "notes": ["The indices and the reflectance, at normal incidence, hold well below the gap and above the vibrations, and the polarisability is by Clausius and Mossotti's relation. A single permittivity is a mean over directions, and the single index and the reflectance follow from the mean electronic permittivity. The principal indices are listed lowest first, and the birefringence is their spread.", "Tensors have x along a and y in the plane of a and b, and a Born tensor is that of the atom at its site's listed position, with a row for each direction of the field. An element's sites are numbered in the structure's order.", "The remaining notes are on the crystal's structure and ground state.", "In our tests on thirteen oxides of pentavalent V, the gap in r²SCAN was from 13% narrower than the measured one to 30% wider, and more often wider."], "caution": "Some of these results are doubtful; see the notes after them.", "values": {"electronic_permittivity": 3.55, "refractive_index": 1.88, "principal_refractive_indices": [1.878, 1.878, 1.897], "birefringence": 0.018, "reflectance_below_the_gap": 0.094, "electronic_polarisability_Å3_per_formula_unit": 18.2, "electronic_permittivity_tensor": [[3.53, 0, 0], [0, 3.53, 0], [0, 0, 3.6]], "born_charges_e": [{"site": "Ca1", "mean": 2.57, "tensor": [[2.82, 0, 0], [0, 2.82, 0], [0, 0, 2.06]]}, {"site": "Ca2", "mean": 2.9, "tensor": [[2.6, 0, 0], [0, 2.6, 0], [0, 0, 3.51]]}, {"site": "V", "mean": 3.66, "tensor": [[3.64, 0, 0], [0, 3.64, 0], [0, 0, 3.7]]}, {"site": "O1", "mean": -1.82, "tensor": [[-1.0, 0, 0], [0, -1.0, 0], [0, 0, -3.44]]}, {"site": "O2", "mean": -2.01, "tensor": [[-2.72, 0.88, 0.58], [0.88, -1.71, -0.33], [0.58, -0.34, -1.6]]}]}, "measured": ["Measured on Ca3(VO4)2 (R3c): refractive index 1.89 (single crystal, about 2% Nd).", "Measured on Ca3(VO4)2 (R3c): refractive index 1.89 (single crystal)."], "structure": {"cell": {"a": 5.523, "c": 18.821}, "sites": [["Ca", "3a", 0, 0, 0], ["Ca", "6c", 0, 0, 0.1962], ["V", "6c", 0, 0, 0.4038], ["O", "6c", 0, 0, 0.3145], ["O", "18h", 0.1642, 0.8358, 0.1005]], "relaxed_in": "r²SCAN", "starting_structure": "a calculated one from the Materials Project"}, "ground_state": {"method": "r²SCAN", "program": "dft", "energy_above_hull_meV_per_atom": 2, "magnetic_order": "none"}, "notes_on_the_results": {"notes": ["The structure's stability wasn't tested in HSE06. In r²SCAN a vibration at Γ is imaginary, at 120i cm⁻¹."]}, "run_times": {"this_property": ["HSE06 single point (13 atoms, 16 k-points): 10 s on 16 vCPUs (AMD EPYC).", "HSE06 DFPT permittivity and Born charges with their ground state (13 atoms, 16 k-points): 81 s on 16 vCPUs (AMD EPYC).", "Together these used 24 vCPU-minutes."]}}